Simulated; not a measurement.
{"material": "monolayer WSSe (S side down) on VN(100)", "family": "contacts to monolayer semiconductors", "design": {"channel": "S-down-WSSe", "contact": "VN", "face": null}, "system": "monolayer WSSe (S side down) on VN(100)", "channel": "WSSe (S side down)", "contact": "VN", "contact_structure": "rock salt", "contact_face": "(100)", "method": "One unstrained sheet on a slab of the contact, relaxed in r²SCAN+rVV10 by our DFT code, with 0.1 eV of Gaussian smearing, from a structure that the learned potential PET-MAD had chosen and relaxed. The free sheet's HSE06 band edges, with spin–orbit shifts from r²SCAN in VASP, are placed by the electrostatic potential at the sheet's innermost atoms. The values are the cells' weighted mean.", "check_against_measurements": {"summary": "Against published spectra of 18 monolayers on clean conductors (such as those of Bruix et al.), hole barriers were 0.20 eV off (root mean square, and 0.64 at worst), and the change from one channel to another 0.13 eV off, while three monolayer transistors' electron barriers (Xing et al. and Liu et al.) were 0.16 to 0.63 eV under the calculated ones. The change from one contact to another is much less sure: in those spectra it was 0.23 eV off, no better than predicting no change (0.20), and in devices, mostly of thicker flakes that were calculated as one sheet, it was 0.34 eV off against 0.42, a gain that rests on one laboratory's series, with only 5 of 14 large calculated changes measured at half their size or more. One more measured contact gave no result, as its relaxation didn't settle. A later comparison, with one spectrum each of MoSSe, WSSe, PtTe₂, phosphorene, arsenene and PbI₂ (such as that of Sakano et al.), was worse: their hole barriers were 0.38 eV off (0.73 for phosphorene), and a change of channel 0.41 eV, against 0.73 for predicting none. Beyond those, only the dichalcogenides of Mo and W, PtSe₂, InSe and GaSe were compared. The other properties, the metallic compounds and most of the other contacts weren't.", "properties": {"electron barrier": {"bar": "missed, with an error of 0.23 eV in a change of contact in spectra, against 0.20 for predicting no change, though it met the bar in devices and, over all the spectra, for a change of channel", "least_change_taken_as_resolved": "0.45 eV"}, "hole barrier": {"bar": "missed, with an error of 0.23 eV in a change of contact in spectra, against 0.20 for predicting no change, though it met the bar in devices and, over all the spectra, for a change of channel", "least_change_taken_as_resolved": "0.45 eV"}}, "failed": {"a barrier's change between two contacts, against spectra": "an error in a change of 0.23 eV, against a bar of 0.40 and 0.20 for predicting no change, though it beat that against devices"}}, "limits": "This is an ideal, clean and static contact to an undoped sheet, unlike a metal that is evaporated straight onto one. The free sheet's edges are moved rigidly, which leaves out the contact's screening of the gap and the mixing of their states. Barriers read from transistors can be far lower. Only pure Fe, Co and Ni have spin, and no charge density wave is looked for, though a contact's free top layer can relax into one. The sheet can shift one thin slab's work function by up to about 0.3 eV.", "notes": ["its edges are moved with the potential at its middle, so once carriers enter a band that lies on one side, the barriers can be off by about 0.3 eV"], "definitions": "The electron barrier is the sheet's conduction edge less the Fermi level, and the hole barrier the Fermi level less its valence edge. The spacing is between the two facing planes of atoms. The work of separation parts the two without letting either relax.", "free_sheet": {"structure": "Janus 2H", "lattice_A": [3.233, 3.233], "ionisation_energy_eV": 5.964, "electron_affinity_eV": 4.034}, "values": {"electron_barrier_eV": 0.244, "hole_barrier_eV": 1.686, "work_function_of_slab_underside_eV": 3.778, "vacuum_level_change_on_adding_sheet_eV": -0.153, "rigid_work_of_separation_J_per_m2": 0.624, "spacing_between_outer_planes_A": 2.858}, "cells": [{"contact_thickness": "5 planes", "contact_strains": [-0.0224, -0.0324], "area_A2": 63.36, "weight": 0.5, "values": {"electron_barrier_eV": 0.26, "hole_barrier_eV": 1.67, "work_function_of_slab_underside_eV": 3.78, "vacuum_level_change_on_adding_sheet_eV": -0.14, "rigid_work_of_separation_J_per_m2": 0.607, "spacing_between_outer_planes_A": 2.874}, "largest_force_eV_per_A": 0.023, "structure_from_learned_potential": {"cell_A": [[0.0, 5.6, 0.0], [-11.315, -2.8, 0.0], [0.0, 0.0, 28.676]], "symbols": ["W", "S", "Se", "W", "S", "Se", "W", "S", "Se", "W", "S", "Se", "W", "S", "Se", "W", "S", "Se", "W", "S", "Se", "V", "V", "V", "V", "V", "V", "V", "V", "N", "N", "N", "N", "N", "N", "N", "N", "V", "V", "V", "V", "V", "V", "V", "V", "N", "N", "N", "N", "N", "N", "N", "N", "V", "V", "V", "V", "V", "V", "V", "V", "N", "N", "N", "N", "N", "N", "N", "N", "V", "V", "V", "V", "V", "V", "V", "V", "N", "N", "N", "N", "N", "N", "N", "N", "V", "V", "V", "V", "V", "V", "V", "V", "N", "N", "N", "N", "N", "N", "N", "N"], "positions_A": [[-12.739, 3.67, 19.97], [-12.737, 5.534, 18.449], [-12.739, 5.545, 21.661], [-9.512, 3.672, 19.97], [-9.489, 5.536, 18.448], [-9.506, 5.544, 21.665], [-11.121, 6.483, 19.963], [-11.131, 8.346, 18.428], [-11.123, 8.34, 21.676], [-6.28, 3.678, 19.967], [-6.252, 5.541, 18.438], [-6.271, 5.542, 21.672], [-7.884, 6.478, 19.967], [-7.909, 8.341, 18.438], [-7.891, 8.342, 21.673], [-3.042, 3.684, 19.963], [-3.03, 5.546, 18.429], [-3.038, 5.54, 21.676], [-4.651, 6.472, 19.97], [-4.671, 8.336, 18.449], [-4.657, 8.344, 21.665], [0.009, -0.052, 15.37], [-2.844, -0.051, 15.371], [-5.687, -0.045, 15.358], [-8.522, 0.007, 15.334], [-0.006, 2.82, 15.316], [-2.834, 2.82, 15.316], [-5.631, 2.806, 15.334], [-8.464, 2.753, 15.359], [-9.909, -1.417, 15.534], [-1.418, 1.387, 15.521], [-4.243, 1.382, 15.534], [-7.058, 1.381, 15.558], [-9.897, 1.388, 15.597], [-1.419, 4.186, 15.594], [-4.256, 4.188, 15.596], [-7.094, -1.418, 15.557], [-9.901, 1.4, 13.542], [-1.414, 4.2, 13.542], [-4.243, 4.2, 13.542], [-7.072, -1.4, 13.542], [-9.901, -1.4, 13.542], [-1.414, 1.4, 13.542], [-4.243, 1.4, 13.542], [-7.072, 1.4, 13.542], [-8.487, 2.8, 13.316], [-11.316, 2.8, 13.316], [-2.829, 0.0, 13.316], [-5.658, 0.0, 13.316], [-8.487, 0.0, 13.316], [-11.316, 0.0, 13.316], [-2.829, 2.8, 13.316], [-5.658, 2.8, 13.316], [-8.487, 0.0, 11.149], [-11.316, 0.0, 11.149], [-2.829, 2.8, 11.149], [-5.658, 2.8, 11.149], [-8.487, 2.8, 11.149], [-11.316, 2.8, 11.149], [-2.829, 0.0, 11.149], [-5.658, 0.0, 11.149], [-7.072, 1.4, 11.311], [-9.901, 1.4, 11.311], [-1.414, 4.2, 11.311], [-4.243, 4.2, 11.311], [-7.072, -1.4, 11.311], [-9.901, -1.4, 11.311], [-1.414, 1.4, 11.311], [-4.243, 1.4, 11.311], [-7.072, -1.4, 9.207], [-9.901, -1.4, 9.207], [-1.414, 1.4, 9.207], [-4.243, 1.4, 9.207], [-7.072, 1.4, 9.207], [-9.901, 1.4, 9.207], [-1.414, 4.2, 9.207], [-4.243, 4.2, 9.207], [-5.658, 0.0, 9.144], [-8.487, 0.0, 9.144], [0.0, 2.8, 9.144], [-2.829, 2.8, 9.144], [-5.658, 2.8, 9.144], [-8.487, 2.8, 9.144], [0.0, 5.6, 9.144], [-2.829, 0.0, 9.144], [-5.658, 2.8, 7.26], [-8.487, 2.8, 7.26], [0.0, 0.0, 7.26], [-2.829, 0.0, 7.26], [-5.658, 0.0, 7.26], [-8.487, 0.0, 7.26], [0.0, 2.8, 7.26], [-2.829, 2.8, 7.26], [-4.243, 4.2, 7.0], [-7.072, -1.4, 7.0], [-9.901, -1.4, 7.0], [-1.414, 1.4, 7.0], [-4.243, 1.4, 7.0], [-7.072, 1.4, 7.0], [-9.901, 1.4, 7.0], [-1.414, 4.2, 7.0]]}, "structure_after_dft": {"cell_A": [[0.0, 5.6, 0.0], [-11.315, -2.8, 0.0], [0.0, 0.0, 28.676]], "symbols": ["W", "S", "Se", "W", "S", "Se", "W", "S", "Se", "W", "S", "Se", "W", "S", "Se", "W", "S", "Se", "W", "S", "Se", "V", "V", "V", "V", "V", "V", "V", "V", "N", "N", "N", "N", "N", "N", "N", "N", "V", "V", "V", "V", "V", "V", "V", "V", "N", "N", "N", "N", "N", "N", "N", "N", "V", "V", "V", "V", "V", "V", "V", "V", "N", "N", "N", "N", "N", "N", "N", "N", "V", "V", "V", "V", "V", "V", "V", "V", "N", "N", "N", "N", "N", "N", "N", "N", "V", "V", "V", "V", "V", "V", "V", "V", "N", "N", "N", "N", "N", "N", "N", "N"], "positions_A": [[-12.739, 3.725, 19.863], [-12.74, 5.588, 18.346], [-12.74, 5.596, 21.563], [-9.515, 3.726, 19.862], [-9.486, 5.589, 18.34], [-9.501, 5.595, 21.563], [-11.118, 6.53, 19.862], [-11.133, 8.394, 18.318], [-11.126, 8.391, 21.566], [-6.284, 3.728, 19.862], [-6.248, 5.592, 18.328], [-6.266, 5.593, 21.565], [-7.879, 6.529, 19.862], [-7.915, 8.392, 18.327], [-7.897, 8.393, 21.565], [-3.046, 3.73, 19.862], [-3.029, 5.594, 18.318], [-3.037, 5.591, 21.566], [-4.648, 6.526, 19.862], [-4.678, 8.389, 18.339], [-4.663, 8.395, 21.563], [0.007, 0.004, 15.356], [-2.835, 0.001, 15.355], [-5.675, -0.002, 15.344], [-8.502, -0.008, 15.327], [-0.008, 2.796, 15.314], [-2.818, 2.798, 15.315], [-5.64, 2.798, 15.328], [-8.468, 2.804, 15.344], [-9.901, -1.402, 15.581], [-1.415, 1.398, 15.581], [-4.244, 1.397, 15.576], [-7.073, 1.398, 15.575], [-9.9, 1.399, 15.573], [-1.412, 4.201, 15.578], [-4.24, 4.199, 15.578], [-7.07, -1.402, 15.581], [-9.901, 1.4, 13.514], [-1.414, 4.2, 13.514], [-4.243, 4.2, 13.514], [-7.072, -1.4, 13.514], [-9.901, -1.4, 13.514], [-1.414, 1.4, 13.514], [-4.243, 1.4, 13.514], [-7.072, 1.4, 13.514], [-8.487, 2.8, 13.342], [-11.316, 2.8, 13.342], [-2.829, 0.0, 13.342], [-5.658, 0.0, 13.342], [-8.487, 0.0, 13.342], [-11.316, 0.0, 13.342], [-2.829, 2.8, 13.342], [-5.658, 2.8, 13.342], [-8.487, 0.0, 11.189], [-11.316, 0.0, 11.189], [-2.829, 2.8, 11.189], [-5.658, 2.8, 11.189], [-8.487, 2.8, 11.189], [-11.316, 2.8, 11.189], [-2.829, 0.0, 11.189], [-5.658, 0.0, 11.189], [-7.072, 1.4, 11.333], [-9.901, 1.4, 11.333], [-1.414, 4.2, 11.333], [-4.243, 4.2, 11.333], [-7.072, -1.4, 11.333], [-9.901, -1.4, 11.333], [-1.414, 1.4, 11.333], [-4.243, 1.4, 11.333], [-7.072, -1.4, 9.262], [-9.901, -1.4, 9.262], [-1.414, 1.4, 9.262], [-4.243, 1.4, 9.262], [-7.072, 1.4, 9.262], [-9.901, 1.4, 9.262], [-1.414, 4.2, 9.262], [-4.243, 4.2, 9.262], [-5.658, 0.0, 9.155], [-8.487, 0.0, 9.155], [0.0, 2.8, 9.155], [-2.829, 2.8, 9.155], [-5.658, 2.8, 9.155], [-8.487, 2.8, 9.155], [0.0, 5.6, 9.155], [-2.829, 0.0, 9.155], [-5.658, 2.8, 7.26], [-8.487, 2.8, 7.26], [0.0, 0.0, 7.26], [-2.829, 0.0, 7.26], [-5.658, 0.0, 7.26], [-8.487, 0.0, 7.26], [0.0, 2.8, 7.26], [-2.829, 2.8, 7.26], [-4.243, 4.2, 7.0], [-7.072, -1.4, 7.0], [-9.901, -1.4, 7.0], [-1.414, 1.4, 7.0], [-4.243, 1.4, 7.0], [-7.072, 1.4, 7.0], [-9.901, 1.4, 7.0], [-1.414, 4.2, 7.0]]}}, {"contact_thickness": "6 planes", "contact_strains": [-0.0224, -0.0324], "area_A2": 63.36, "weight": 0.5, "values": {"electron_barrier_eV": 0.228, "hole_barrier_eV": 1.702, "work_function_of_slab_underside_eV": 3.776, "vacuum_level_change_on_adding_sheet_eV": -0.166, "rigid_work_of_separation_J_per_m2": 0.64, "spacing_between_outer_planes_A": 2.842}, "largest_force_eV_per_A": 0.031, "structure_from_learned_potential": {"cell_A": [[0.0, 5.6, 0.0], [-11.315, -2.8, 0.0], [0.0, 0.0, 30.884]], "symbols": ["W", "S", "Se", "W", "S", "Se", "W", "S", "Se", "W", "S", "Se", "W", "S", "Se", "W", "S", "Se", "W", "S", "Se", "V", "V", "V", "V", "V", "V", "V", "V", "N", "N", "N", "N", "N", "N", "N", "N", "V", "V", "V", "V", "V", "V", "V", "V", "N", "N", "N", "N", "N", "N", "N", "N", "V", "V", "V", "V", "V", "V", "V", "V", "N", "N", "N", "N", "N", "N", "N", "N", "V", "V", "V", "V", "V", "V", "V", "V", "N", "N", "N", "N", "N", "N", "N", "N", "V", "V", "V", "V", "V", "V", "V", "V", "N", "N", "N", "N", "N", "N", "N", "N", "V", "V", "V", "V", "V", "V", "V", "V", "N", "N", "N", "N", "N", "N", "N", "N"], "positions_A": [[-11.108, 0.885, 22.171], [-11.118, 2.748, 20.635], [-11.11, 2.742, 23.884], [-7.871, 0.88, 22.174], [-7.895, 2.743, 20.646], [-7.878, 2.744, 23.88], [-9.499, 3.674, 22.177], [-9.476, 5.538, 20.654], [-9.493, 5.546, 23.873], [-4.639, 0.874, 22.177], [-4.657, 2.738, 20.655], [-4.644, 2.746, 23.872], [-6.267, 3.68, 22.174], [-6.24, 5.543, 20.645], [-6.258, 5.543, 23.88], [-1.411, 0.872, 22.177], [-1.408, 2.736, 20.656], [-1.41, 2.747, 23.869], [-3.03, 3.685, 22.171], [-3.018, 5.548, 20.635], [-3.025, 5.542, 23.884], [0.003, -0.048, 17.572], [-2.84, -0.048, 17.573], [-5.693, -0.046, 17.561], [-8.52, 0.01, 17.537], [-0.011, 2.819, 17.519], [-2.834, 2.82, 17.519], [-5.639, 2.81, 17.534], [-8.46, 2.753, 17.56], [-9.91, -1.416, 17.731], [-1.42, 1.389, 17.727], [-4.246, 1.384, 17.73], [-7.058, 1.382, 17.761], [-9.9, 1.39, 17.792], [-1.421, 4.188, 17.794], [-4.257, 4.19, 17.792], [-7.098, -1.416, 17.762], [-9.901, 1.4, 15.74], [-1.414, 4.2, 15.74], [-4.243, 4.2, 15.74], [-7.072, -1.4, 15.74], [-9.901, -1.4, 15.74], [-1.414, 1.4, 15.74], [-4.243, 1.4, 15.74], [-7.072, 1.4, 15.74], [-8.487, 2.8, 15.529], [-11.316, 2.8, 15.529], [-2.829, 0.0, 15.529], [-5.658, 0.0, 15.529], [-8.487, 0.0, 15.529], [-11.316, 0.0, 15.529], [-2.829, 2.8, 15.529], [-5.658, 2.8, 15.529], [-8.487, 0.0, 13.311], [-11.316, 0.0, 13.311], [-2.829, 2.8, 13.311], [-5.658, 2.8, 13.311], [-8.487, 2.8, 13.311], [-11.316, 2.8, 13.311], [-2.829, 0.0, 13.311], [-5.658, 0.0, 13.311], [-7.072, 1.4, 13.529], [-9.901, 1.4, 13.529], [-1.414, 4.2, 13.529], [-4.243, 4.2, 13.529], [-7.072, -1.4, 13.529], [-9.901, -1.4, 13.529], [-1.414, 1.4, 13.529], [-4.243, 1.4, 13.529], [-7.072, -1.4, 11.497], [-9.901, -1.4, 11.497], [-1.414, 1.4, 11.497], [-4.243, 1.4, 11.497], [-7.072, 1.4, 11.497], [-9.901, 1.4, 11.497], [-1.414, 4.2, 11.497], [-4.243, 4.2, 11.497], [-5.658, 0.0, 11.26], [-8.487, 0.0, 11.26], [0.0, 2.8, 11.26], [-2.829, 2.8, 11.26], [-5.658, 2.8, 11.26], [-8.487, 2.8, 11.26], [0.0, 5.6, 11.26], [-2.829, 0.0, 11.26], [-5.658, 2.8, 9.082], [-8.487, 2.8, 9.082], [0.0, 0.0, 9.082], [-2.829, 0.0, 9.082], [-5.658, 0.0, 9.082], [-8.487, 0.0, 9.082], [0.0, 2.8, 9.082], [-2.829, 2.8, 9.082], [-4.243, 4.2, 9.255], [-7.072, -1.4, 9.255], [-9.901, -1.4, 9.255], [-1.414, 1.4, 9.255], [-4.243, 1.4, 9.255], [-7.072, 1.4, 9.255], [-9.901, 1.4, 9.255], [-1.414, 4.2, 9.255], [-4.243, 1.4, 7.282], [-7.072, 1.4, 7.282], [-9.901, 1.4, 7.282], [-1.414, 4.2, 7.282], [-4.243, 4.2, 7.282], [-7.072, -1.4, 7.282], [-9.901, -1.4, 7.282], [-1.414, 1.4, 7.282], [-2.829, 2.8, 7.0], [-5.658, 2.8, 7.0], [-8.487, 2.8, 7.0], [-11.316, 2.8, 7.0], [-2.829, 0.0, 7.0], [-5.658, 0.0, 7.0], [-8.487, 0.0, 7.0], [-11.316, 0.0, 7.0]]}, "structure_after_dft": {"cell_A": [[0.0, 5.6, 0.0], [-11.315, -2.8, 0.0], [0.0, 0.0, 30.884]], "symbols": ["W", "S", "Se", "W", "S", "Se", "W", "S", "Se", "W", "S", "Se", "W", "S", "Se", "W", "S", "Se", "W", "S", "Se", "V", "V", "V", "V", "V", "V", "V", "V", "N", "N", "N", "N", "N", "N", "N", "N", "V", "V", "V", "V", "V", "V", "V", "V", "N", "N", "N", "N", "N", "N", "N", "N", "V", "V", "V", "V", "V", "V", "V", "V", "N", "N", "N", "N", "N", "N", "N", "N", "V", "V", "V", "V", "V", "V", "V", "V", "N", "N", "N", "N", "N", "N", "N", "N", "V", "V", "V", "V", "V", "V", "V", "V", "N", "N", "N", "N", "N", "N", "N", "N", "V", "V", "V", "V", "V", "V", "V", "V", "N", "N", "N", "N", "N", "N", "N", "N"], "positions_A": [[-11.106, 0.93, 22.045], [-11.124, 2.794, 20.502], [-11.115, 2.79, 23.75], [-7.866, 0.928, 22.044], [-7.907, 2.791, 20.511], [-7.886, 2.792, 23.748], [-9.504, 3.726, 22.045], [-9.472, 5.589, 20.525], [-9.488, 5.595, 23.747], [-4.636, 0.926, 22.045], [-4.668, 2.788, 20.524], [-4.652, 2.795, 23.746], [-6.274, 3.728, 22.044], [-6.234, 5.592, 20.51], [-6.254, 5.592, 23.748], [-1.412, 0.924, 22.046], [-1.412, 2.787, 20.531], [-1.413, 2.796, 23.746], [-3.035, 3.73, 22.044], [-3.017, 5.594, 20.502], [-3.026, 5.59, 23.749], [0.009, 0.003, 17.573], [-2.84, -0.003, 17.574], [-5.681, -0.008, 17.562], [-8.51, -0.012, 17.543], [-0.01, 2.795, 17.53], [-2.824, 2.801, 17.53], [-5.633, 2.801, 17.543], [-8.473, 2.804, 17.561], [-9.906, -1.404, 17.801], [-1.419, 1.396, 17.794], [-4.246, 1.395, 17.792], [-7.075, 1.397, 17.786], [-9.902, 1.398, 17.792], [-1.413, 4.2, 17.795], [-4.242, 4.2, 17.8], [-7.073, -1.405, 17.797], [-9.901, 1.4, 15.736], [-1.414, 4.2, 15.736], [-4.243, 4.2, 15.736], [-7.072, -1.4, 15.736], [-9.901, -1.4, 15.736], [-1.414, 1.4, 15.736], [-4.243, 1.4, 15.736], [-7.072, 1.4, 15.736], [-8.487, 2.8, 15.552], [-11.316, 2.8, 15.552], [-2.829, 0.0, 15.552], [-5.658, 0.0, 15.552], [-8.487, 0.0, 15.552], [-11.316, 0.0, 15.552], [-2.829, 2.8, 15.552], [-5.658, 2.8, 15.552], [-8.487, 0.0, 13.304], [-11.316, 0.0, 13.304], [-2.829, 2.8, 13.304], [-5.658, 2.8, 13.304], [-8.487, 2.8, 13.304], [-11.316, 2.8, 13.304], [-2.829, 0.0, 13.304], [-5.658, 0.0, 13.304], [-7.072, 1.4, 13.554], [-9.901, 1.4, 13.554], [-1.414, 4.2, 13.554], [-4.243, 4.2, 13.554], [-7.072, -1.4, 13.554], [-9.901, -1.4, 13.554], [-1.414, 1.4, 13.554], [-4.243, 1.4, 13.554], [-7.072, -1.4, 11.516], [-9.901, -1.4, 11.516], [-1.414, 1.4, 11.516], [-4.243, 1.4, 11.516], [-7.072, 1.4, 11.516], [-9.901, 1.4, 11.516], [-1.414, 4.2, 11.516], [-4.243, 4.2, 11.516], [-5.658, 0.0, 11.257], [-8.487, 0.0, 11.257], [0.0, 2.8, 11.257], [-2.829, 2.8, 11.257], [-5.658, 2.8, 11.257], [-8.487, 2.8, 11.257], [0.0, 5.6, 11.257], [-2.829, 0.0, 11.257], [-5.658, 2.8, 9.088], [-8.487, 2.8, 9.088], [0.0, 0.0, 9.088], [-2.829, 0.0, 9.088], [-5.658, 0.0, 9.088], [-8.487, 0.0, 9.088], [0.0, 2.8, 9.088], [-2.829, 2.8, 9.088], [-4.243, 4.2, 9.262], [-7.072, -1.4, 9.262], [-9.901, -1.4, 9.262], [-1.414, 1.4, 9.262], [-4.243, 1.4, 9.262], [-7.072, 1.4, 9.262], [-9.901, 1.4, 9.262], [-1.414, 4.2, 9.262], [-4.243, 1.4, 7.289], [-7.072, 1.4, 7.289], [-9.901, 1.4, 7.289], [-1.414, 4.2, 7.289], [-4.243, 4.2, 7.289], [-7.072, -1.4, 7.289], [-9.901, -1.4, 7.289], [-1.414, 1.4, 7.289], [-2.829, 2.8, 6.981], [-5.658, 2.8, 6.981], [-8.487, 2.8, 6.981], [-11.316, 2.8, 6.981], [-2.829, 0.0, 6.981], [-5.658, 0.0, 6.981], [-8.487, 0.0, 6.981], [-11.316, 0.0, 6.981]]}}], "notes_on_the_results": {"notes": ["the sheet is polar, so its ionisation energy and affinity are those of the side that faces the contact; on the free sheet's far side the vacuum level differs from that side's by −0.71 eV, in r²SCAN"]}, "run_times": ["starting structure from the learned potential PET-MAD, 2 runs (101 to 117 atoms): 68 to 75 s each on 16 vCPUs (AMD EPYC).", "r²SCAN+rVV10 relaxation in our DFT code, 2 runs (101 to 117 atoms): 491 to 551 s each on 60 vCPUs (Intel Xeon).", "r²SCAN+rVV10 single point in our DFT code, 2 runs (101 to 117 atoms): 186 to 254 s each on 60 vCPUs (AMD EPYC).", "r²SCAN+rVV10 single points on the whole and its two parts in our DFT code, 2 runs (101 to 117 atoms): 147 to 197 s each on 60 vCPUs (AMD EPYC, Intel Xeon)."]}